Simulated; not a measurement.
{"material": "amorphous SiO₂/largely crystalline HfO₂ with an oxide layer of 50% Ba and 50% Ta", "family": "dipole layers between amorphous silica and largely crystalline hafnia", "design": {"dopant": "Ta", "codopant": "Ba", "share": 50}, "added_cations_1e14_per_cm2": {"Ba": 3.63, "Ta": 3.63}, "method": "Learned potentials made this structure. NEP89 quenched the two films, and PET-MAD relaxed them, and then, with every mass set to 25 u, melted the middle of the stack at 5000 K, held it at 3200 K for 4.5 ps, cooled it to 1400 K in 9 ps and then to 100 K, and relaxed it. r²SCAN at 500 eV (PAW, Γ point, dipole correction) then relaxed it for up to 12 steps, towards 0.12 eV/Å. Atoms tagged 0 stayed where the potentials put them, and those tagged 2 moved as one body. The undoped stacks' and crystalline oxides' values were calculated beforehand in the DFT code, with the same PAW files. A threshold shift is the vacuum step of a blank, which is the same stack with a layer of HfO₂, less this stack's.", "check_against_measurements": "This method missed its check: for six elements, differences between mean shifts were 0.32 V off, where 0.25 was allowed and predicting no change gives 0.44. That supports a large change's direction, and not its size. The other quantities are unchecked. No measured shift was compared for Ba.", "limits": "There is no silicon channel, gate metal or fixed charge, and the layer was put at the interface by hand. The potentials have no explicit long-range electrostatics. PET-MAD's energies favour large dipoles more than r²SCAN's do, so it probably exaggerates differences between layers. The slab's free faces can set its gap. The melt's height is fixed by an assumed volume for each oxide, which the added thickness mostly repeats.", "note": "This is one small glass. Its step scatters from glass to glass by 0.6 to 1.2 V, depending on the layer, so only the mean of many is a prediction. A state's shares are as the DFT code divides it among the atoms, and another division would give other shares.", "zero_of_the_shifts": "The blank only adds HfO₂ to HfO₂, which should shift nothing, yet its vacuum step lies 0.26 ± 0.05 V from that of the stack with no layer, for an unknown cause. So the zero of these shifts is unsure by about that much, and those from the blank were mostly more negative than the measured ones.", "threshold_shift_of_all_cells_V": {"mean": -0.731, "standard_error": 0.082, "cells": 128, "mean_from_the_stack_with_no_layer": -0.466}, "r2SCAN": {"vacuum_step_hafnia_less_silica_eV": -0.259, "slab_gap_eV": 4.015, "highest_filled_state_shares": {"O": 0.96, "Si": 0.0, "Hf": 0.04, "Ta": 0.0, "Ba": 0.0}, "lowest_empty_state_shares": {"O": 0.36, "Si": 0.0, "Hf": 0.15, "Ta": 0.49, "Ba": 0.0}, "threshold_shift_V": -1.334, "largest_force_left_eV_per_angstrom": 0.107, "dopants": {"Ba": {"effective_coordination_number": 5.13, "oxygen_bond_angstrom": 2.686, "share_of_its_oxygens_on_Si": 0.74, "share_of_its_oxygens_on_Hf": 0.21}, "Ta": {"effective_coordination_number": 5.08, "oxygen_bond_angstrom": 1.938, "share_of_its_oxygens_on_Si": 0.2, "share_of_its_oxygens_on_Hf": 0.7}}, "Si_O_Si_bridges": 42, "oxygens_on_one_Si": 12, "O_O_bonds": 0}, "structure_from_the_learned_potentials": {"cell_angstrom": [10.5, 10.5, 30.0], "elements": "O O O Si O Si O Si O O O Si Si O Si O Si O O Si O O O Si Si O O O Si Si O Si O Si O Si O Si O Si O O Si O Si O O O O Si O O O O O O O O O O Si O Si O Si O O O O O Si O O O O O Hf O Hf Hf Hf Hf O O O O Hf O O Hf O O Hf O O Hf O O Hf O O O Hf O O O O Hf O Hf Hf O O O Hf O Hf O Hf O Hf O O Hf O O O O O O O O O O Hf Hf O Hf O Hf O O Hf O O O Ta O O Ba O Ba O O O Ta Ba Ba O O O Ta O O Ta O", "tags": "0001011001011100000101101101110001101010100110110100101011000011010100011111211122112121222222122211211121212212221112121112222121121121221221121111111111111111111111", "positions_angstrom": [[5.747, 2.725, 7.785], [1.735, 3.892, 5.816], [0.318, 4.396, 7.963], [6.339, 2.994, 9.286], [6.294, 5.914, 7.645], [7.332, 0.956, 11.198], [1.498, 3.955, 10.203], [0.259, 4.372, 6.336], [9.318, 0.576, 5.555], [6.806, 7.6, 15.029], [5.131, 6.697, 5.549], [0.415, 0.132, 11.245], [0.494, 5.02, 9.451], [8.065, 1.869, 12.298], [8.843, 1.992, 6.215], [10.344, 5.91, 5.932], [7.461, 5.685, 8.747], [9.013, 8.357, 6.195], [1.593, 8.544, 7.919], [6.026, 9.525, 11.528], [6.5, 4.325, 5.594], [5.498, 8.929, 10.108], [10.432, 10.382, 12.706], [5.953, 2.95, 6.196], [1.514, 8.146, 9.492], [5.288, 3.524, 10.361], [3.918, 0.04, 8.782], [9.66, 5.15, 10.295], [2.326, 7.829, 15.797], [4.219, 8.959, 9.136], [9.634, 3.344, 5.725], [9.035, 6.769, 6.397], [1.346, 0.962, 8.587], [1.528, 2.897, 11.512], [9.109, 2.99, 14.348], [6.416, 5.857, 6.016], [0.736, 9.194, 10.422], [2.049, 9.017, 6.436], [7.135, 1.638, 9.764], [10.226, 0.905, 8.618], [7.332, 6.274, 10.266], [4.352, 7.884, 7.888], [3.193, 3.701, 6.545], [1.217, 6.52, 9.537], [8.545, 5.773, 11.329], [0.735, 9.336, 5.579], [3.061, 8.237, 10.044], [0.049, 3.103, 12.229], [9.304, 1.963, 7.784], [8.995, 4.106, 15.571], [8.743, 6.346, 7.969], [9.842, 10.011, 7.891], [2.34, 6.295, 16.387], [4.4, 3.028, 5.632], [9.026, 6.921, 12.25], [3.531, 5.275, 7.026], [5.559, 8.666, 12.777], [1.626, 1.289, 11.219], [7.236, 1.981, 5.88], [2.794, 10.474, 6.544], [9.833, 9.723, 6.291], [7.792, 6.409, 5.441], [9.02, 3.122, 12.725], [8.15, 4.403, 12.208], [3.943, 6.858, 6.652], [9.825, 0.862, 10.188], [7.516, 4.09, 9.064], [7.648, 9.836, 11.31], [2.828, 7.73, 5.838], [3.059, 2.506, 7.667], [2.815, 0.906, 7.896], [5.754, 0.657, 11.763], [9.081, 3.479, 17.041], [10.339, 5.015, 15.437], [2.107, 5.365, 20.567], [9.178, 5.388, 20.497], [0.431, 5.505, 24.128], [0.298, 10.321, 18.681], [9.15, 3.845, 19.054], [0.404, 1.256, 20.427], [2.182, 8.17, 23.024], [7.43, 5.506, 24.128], [9.17, 7.942, 20.862], [5.045, 5.912, 13.099], [7.432, 6.758, 22.545], [9.179, 0.118, 20.642], [9.18, 8.169, 23.026], [5.695, 2.638, 20.919], [7.429, 4.034, 22.74], [5.677, 2.918, 23.03], [0.43, 9.285, 22.741], [9.179, 4.358, 24.556], [7.432, 0.254, 24.134], [7.428, 1.508, 22.553], [0.398, 2.671, 19.032], [0.43, 0.253, 24.135], [5.685, 9.607, 24.556], [2.18, 4.356, 24.558], [2.141, 3.864, 19.2], [2.177, 2.622, 20.93], [7.433, 9.287, 22.737], [4.222, 10.402, 18.769], [7.443, 6.494, 20.386], [2.199, 1.027, 17.018], [5.675, 1.55, 24.507], [8.746, 6.876, 16.73], [2.178, 6.798, 24.496], [0.459, 6.589, 20.348], [5.68, 6.801, 24.498], [3.929, 5.506, 24.126], [5.665, 3.956, 19.184], [3.927, 4.033, 22.738], [9.178, 9.605, 24.559], [9.182, 1.548, 24.507], [0.12, 6.43, 16.914], [0.035, 7.709, 18.664], [6.907, 6.066, 16.642], [2.178, 1.546, 24.509], [9.126, 9.167, 19.227], [5.678, 4.36, 24.552], [3.98, 1.307, 20.451], [5.724, 7.99, 20.949], [7.342, 10.347, 18.878], [2.178, 2.916, 23.033], [0.43, 6.758, 22.543], [3.93, 6.758, 22.543], [2.183, 9.604, 24.554], [3.812, 5.229, 18.752], [9.183, 6.799, 24.5], [9.145, 2.638, 20.864], [2.174, 7.839, 20.826], [0.43, 1.506, 22.551], [3.798, 3.906, 15.031], [2.627, 8.775, 17.072], [9.178, 2.918, 23.032], [3.839, 6.636, 20.336], [3.927, 1.507, 22.551], [5.683, 8.17, 23.024], [5.666, 5.441, 20.574], [3.932, 0.253, 24.134], [3.935, 9.286, 22.74], [7.397, 5.291, 18.632], [7.426, 1.31, 20.443], [0.43, 4.033, 22.741], [4.909, 6.443, 15.98], [7.318, 7.938, 18.931], [5.148, 7.361, 14.196], [7.361, 2.732, 19.024], [0.723, 7.944, 15.564], [5.368, 3.247, 13.156], [3.962, 2.719, 19.051], [3.802, 5.48, 10.791], [0.408, 5.202, 18.607], [5.579, 4.301, 17.142], [7.559, 4.809, 15.289], [2.248, 10.223, 18.194], [9.179, 8.556, 13.964], [1.495, 2.658, 15.055], [2.736, 3.407, 12.407], [2.297, 3.812, 17.167], [4.53, 7.82, 18.818], [5.722, 9.186, 19.389], [3.35, 8.074, 14.568], [2.213, 0.262, 20.169], [3.787, 4.85, 16.593], [5.683, 0.092, 20.779]]}, "structure_after_r2SCAN": {"cell_angstrom": [10.5, 10.5, 30.0], "elements": "O O O Si O Si O Si O O O Si Si O Si O Si O O Si O O O Si Si O O O Si Si O Si O Si O Si O Si O Si O O Si O Si O O O O Si O O O O O O O O O O Si O Si O Si O O O O O Si O O O O O Hf O Hf Hf Hf Hf O O O O Hf O O Hf O O Hf O O Hf O O Hf O O O Hf O O O O Hf O Hf Hf O O O Hf O Hf O Hf O Hf O O Hf O O O O O O O O O O Hf Hf O Hf O Hf O O Hf O O O Ta O O Ba O Ba O O O Ta Ba Ba O O O Ta O O Ta O", "tags": "0001011001011100000101101101110001101010100110110100101011000011010100011111211122112121222222122211211121212212221112121112222121121121221221121111111111111111111111", "positions_angstrom": [[5.747, 2.725, 7.785], [1.735, 3.892, 5.816], [0.318, 4.396, 7.963], [6.358, 2.975, 9.279], [6.294, 5.914, 7.645], [7.379, 0.927, 11.107], [1.502, 3.947, 10.165], [0.259, 4.372, 6.336], [9.318, 0.576, 5.555], [6.776, 7.638, 14.988], [5.131, 6.697, 5.549], [0.428, 0.131, 11.24], [0.502, 5.027, 9.444], [8.101, 1.861, 12.185], [8.843, 1.992, 6.215], [10.344, 5.91, 5.932], [7.461, 5.685, 8.747], [9.013, 8.357, 6.195], [1.593, 8.544, 7.919], [6.073, 9.506, 11.462], [6.5, 4.325, 5.594], [5.534, 8.919, 10.046], [10.443, 10.408, 12.704], [5.953, 2.95, 6.196], [1.527, 8.145, 9.494], [5.321, 3.473, 10.374], [3.918, 0.04, 8.782], [9.668, 5.17, 10.275], [2.303, 7.774, 15.597], [4.227, 8.961, 9.127], [9.634, 3.344, 5.725], [9.035, 6.769, 6.397], [1.346, 0.962, 8.587], [1.548, 2.888, 11.465], [9.064, 2.918, 14.261], [6.416, 5.857, 6.016], [0.742, 9.193, 10.419], [2.049, 9.017, 6.436], [7.16, 1.602, 9.673], [10.226, 0.905, 8.618], [7.33, 6.277, 10.259], [4.352, 7.884, 7.888], [3.193, 3.701, 6.545], [1.239, 6.519, 9.522], [8.554, 5.787, 11.316], [0.735, 9.336, 5.579], [3.073, 8.247, 10.043], [0.073, 3.104, 12.184], [9.304, 1.963, 7.784], [8.964, 4.045, 15.468], [8.743, 6.346, 7.969], [9.842, 10.011, 7.891], [2.33, 6.248, 16.199], [4.4, 3.028, 5.632], [9.04, 6.94, 12.226], [3.531, 5.275, 7.026], [5.604, 8.655, 12.706], [1.64, 1.279, 11.182], [7.236, 1.981, 5.88], [2.794, 10.474, 6.544], [9.833, 9.723, 6.291], [7.792, 6.409, 5.441], [9.034, 3.108, 12.649], [8.172, 4.403, 12.166], [3.943, 6.858, 6.652], [9.825, 0.854, 10.184], [7.516, 4.09, 9.064], [7.693, 9.808, 11.219], [2.828, 7.73, 5.838], [3.059, 2.506, 7.667], [2.815, 0.906, 7.896], [5.808, 0.633, 11.69], [9.043, 3.362, 16.904], [10.321, 4.927, 15.325], [2.062, 5.266, 20.396], [9.141, 5.296, 20.347], [0.389, 5.398, 23.939], [0.248, 10.247, 18.475], [9.117, 3.759, 18.908], [0.363, 1.156, 20.242], [2.14, 8.063, 22.834], [7.388, 5.399, 23.939], [9.105, 7.852, 20.655], [5.11, 5.882, 12.987], [7.39, 6.651, 22.355], [9.141, 0.014, 20.444], [9.138, 8.062, 22.837], [5.652, 2.531, 20.725], [7.387, 3.927, 22.551], [5.636, 2.812, 22.841], [0.388, 9.178, 22.551], [9.137, 4.251, 24.366], [7.39, 0.147, 23.945], [7.386, 1.401, 22.363], [0.365, 2.587, 18.864], [0.389, 0.146, 23.945], [5.643, 9.5, 24.366], [2.138, 4.249, 24.369], [2.098, 3.773, 19.026], [2.148, 2.514, 20.736], [7.391, 9.18, 22.548], [4.19, 10.338, 18.578], [7.41, 6.414, 20.207], [2.172, 0.976, 16.877], [5.633, 1.443, 24.318], [8.76, 6.852, 16.553], [2.137, 6.691, 24.307], [0.421, 6.494, 20.175], [5.638, 6.694, 24.309], [3.887, 5.399, 23.937], [5.635, 3.861, 19.014], [3.885, 3.926, 22.549], [9.136, 9.498, 24.369], [9.14, 1.441, 24.318], [0.125, 6.368, 16.76], [0.031, 7.637, 18.494], [6.907, 6.077, 16.553], [2.136, 1.439, 24.32], [9.089, 9.077, 19.028], [5.636, 4.253, 24.363], [3.936, 1.223, 20.262], [5.716, 7.901, 20.754], [7.301, 10.252, 18.694], [2.136, 2.809, 22.844], [0.388, 6.65, 22.354], [3.889, 6.652, 22.354], [2.141, 9.497, 24.364], [3.766, 5.151, 18.581], [9.141, 6.692, 24.311], [9.104, 2.527, 20.678], [2.132, 7.746, 20.635], [0.388, 1.399, 22.362], [3.784, 3.829, 14.906], [2.623, 8.729, 16.856], [9.136, 2.811, 22.843], [3.788, 6.542, 20.164], [3.885, 1.4, 22.362], [5.641, 8.063, 22.835], [5.635, 5.358, 20.383], [3.891, 0.146, 23.944], [3.893, 9.179, 22.551], [7.402, 5.204, 18.469], [7.388, 1.206, 20.259], [0.388, 3.926, 22.552], [4.895, 6.383, 15.838], [7.25, 7.828, 18.686], [5.156, 7.324, 14.098], [7.324, 2.641, 18.856], [0.704, 7.888, 15.374], [5.458, 3.222, 13.15], [3.927, 2.641, 18.862], [3.811, 5.443, 10.776], [0.363, 5.124, 18.441], [5.558, 4.247, 16.992], [7.55, 4.797, 15.204], [2.21, 10.141, 18.014], [9.106, 8.597, 13.961], [1.473, 2.576, 14.932], [2.768, 3.395, 12.336], [2.248, 3.776, 16.994], [4.449, 7.752, 18.66], [5.675, 9.1, 19.206], [3.332, 8.014, 14.372], [2.171, 0.16, 19.982], [3.767, 4.798, 16.454], [5.637, -0.015, 20.597]]}, "run_times": ["melt and quench of 2 cells with the learned potential PET-MAD, 64 runs (166 atoms): 1,967 to 9,373 s each on 4 vCPUs (AMD EPYC, Intel Xeon).", "r²SCAN relaxation, 128 runs (166 atoms): 128 to 1,095 s each on 16 vCPUs (AMD EPYC, Intel Xeon).", "HSE06 single point, 4 runs (166 atoms): 546 to 1,048 s each on 16 vCPUs (AMD EPYC, Intel Xeon)."]}